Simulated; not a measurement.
{"material": "amorphous Si₀.₇Ge₀.₃O₂ on Si", "family": "amorphous insulators on silicon, germanium and other cubic channels", "design": {"channel": "Si", "host": "Si", "guest": "Ge", "share": 0.3, "nitrogen": 0}, "what": "one periodic stack of amorphous Si₀.₇Ge₀.₃O₂ and Si(001), with two interfaces", "formula": "Ge13O102Si118", "method": "A stack is periodic, with two abrupt interfaces on Si(001), and has no native oxide, interlayer, hydrogen or fixed charge. The insulator has just enough extra anions to take the electrons of the faces' cut bonds. The insulator was melted and quenched between the faces by the learned potential PET-MAD, with every mass set to 25 u, under restraints that keep the channel whole, its back bonds free of anions, the anions apart and the film unpolarised. Then r²SCAN relaxed it for up to about eight steps at one k-point, with the channel's inner planes held, and lined up the two sides by the potentials at their atoms. The insulator's edges are medians over 6 cells of the glass alone, which PET-MAD quenched and r²SCAN relaxed. They are from PBE0 with 1/ε∞ of exact exchange, in one snapshot of PET-MAD's zero-point and 300 K vibrations. The channel's edges are HSE06's at r²SCAN's lattice, with the valence edge raised as spin–orbit coupling raises r²SCAN's. The code is our DFT code, but for the channel's lattice and spin–orbit shift and the glass's ε∞, which are VASP's.", "check_against_measurements": {"summary": "This method failed its check, against internal photoemission from one group on 12 channels and photoemission from seven groups on silicon. Between channels, a change in the insulator's conduction edge over the channel's valence edge was 0.68 eV off (root mean square), where 0.5 was allowed and predicting no change gives 0.70. A change of insulator was 0.69 eV off for electrons, against 0.64, and 0.87 for holes, against 0.92. Without silica, both were about twice as far off as predicting no change. Against internal photoemission, the conduction edges of insulators other than silica lay 0.5 eV too low on silicon, on average, and 0.5 eV too high on germanium. Barriers for holes were 0.7 eV too high on average, and Al₂O₃'s and HfO₂'s on silicon 0.9 to 2.3 eV too high. Nine of the alloy channels weren't compared, SiGe among them. The channel's gap, which the barrier for electrons subtracts, is unchecked, as are the density, the permittivity and the bonds.", "properties": {}}, "caveats": ["The potential feels no long-range field, and it sets where the ions near the interface end up, and so the interface's dipole. Melting eight pairs again in r²SCAN moved their mean barriers by up to 0.7 eV, and the standard errors leave that out.", "A stack has a gap if r²SCAN gives it over 0.3 eV at its one k-point. The others are averaged in, and the mean is unsound if they are the majority.", "By our own rule, a cell is partly crystallised if its cations' strongest Bragg peak is over half a perfect crystal's. Glassy ones have 0.15 to 0.4 of it, and some lie between.", "The hybrid's gaps of these glasses can miss those of real films by about 2 eV either way. Silica's is 9.9 eV against a measured 8.9 (Afanas'ev and Stesmans, 2000)."], "against_photoemission": "This very pair wasn't compared. In the check's SiO₂ on Si, the insulator's conduction edge over the channel's valence edge is 0.11 eV below the median of 3 series of measurements (whose values span 0.2 eV), and the barrier for holes is 1.13 eV above the median of 5 series of measurements (whose values span 0.5 eV). This design may miss by another amount.", "this_stack": {"electron_barrier_ev": 3.308, "hole_barrier_ev": 3.73, "r2scan_gap_at_one_k_point_ev": 0.059}, "mean_of_all_stacks": {"electron_barrier_ev": 2.339, "hole_barrier_ev": 4.699, "percent_with_a_gap": 60.0}, "partly_crystallised": false, "strongest_bragg_peak_of_the_cations": 0.272, "mean_atom_of_the_channel_faces": {"bonds_to_insulator_anions": 2.188, "bonds_to_insulator_cations": 0.0, "bonds_along_the_face": 0.0, "share_with_under_four_bonds": 0.0}, "largest_force_left_ev_angstrom": 0.266, "quench_ps": 13.8, "structure_from_learned_potential": {"lattice_angstrom": [[10.88, 0.0, 0.0], [0.0, 10.88, 0.0], [0.0, 0.0, 33.096]], "sites_fractional": [["Si", 0.0211, 0.0304, 0.4226], ["Si", 0.2353, 0.2279, 0.4139], ["Si", 0.9735, 0.4623, 0.4155], ["Si", 0.2693, 0.7787, 0.4043], ["Si", 0.481, 0.9723, 0.4115], ["Si", 0.7631, 0.2701, 0.4], ["Si", 0.519, 0.524, 0.4093], ["Si", 0.7428, 0.6852, 0.4396], ["Si", 0.125, 0.3707, 0.373], ["Si", 0.3805, 0.1256, 0.3714], ["Si", 0.1233, 0.8904, 0.3671], ["Si", 0.3769, 0.6285, 0.3682], ["Si", 0.6257, 0.3901, 0.3646], ["Si", 0.8813, 0.1175, 0.3678], ["Si", 0.6287, 0.8707, 0.3714], ["Si", 0.8727, 0.6319, 0.3787], ["Si", 0.0025, 0.2499, 0.3287], ["Si", 0.2545, 0.0067, 0.3277], ["Si", 0.9985, 0.7515, 0.3319], ["Si", 0.2479, 0.4988, 0.3303], ["Si", 0.5008, 0.2522, 0.3289], ["Si", 0.7481, 0.9966, 0.3292], ["Si", 0.5042, 0.7534, 0.3285], ["Si", 0.7582, 0.5138, 0.3288], ["Si", 0.125, 0.125, 0.2876], ["Si", 0.375, 0.375, 0.2876], ["Si", 0.125, 0.625, 0.2876], ["Si", 0.375, 0.875, 0.2876], ["Si", 0.625, 0.125, 0.2876], ["Si", 0.875, 0.375, 0.2876], ["Si", 0.625, 0.625, 0.2876], ["Si", 0.875, 0.875, 0.2876], ["Si", 0.0, 0.0, 0.2465], ["Si", 0.25, 0.25, 0.2465], ["Si", 0.0, 0.5, 0.2465], ["Si", 0.25, 0.75, 0.2465], ["Si", 0.5, 0.0, 0.2465], ["Si", 0.75, 0.25, 0.2465], ["Si", 0.5, 0.5, 0.2465], ["Si", 0.75, 0.75, 0.2465], ["Si", 0.125, 0.375, 0.2055], ["Si", 0.375, 0.125, 0.2055], ["Si", 0.125, 0.875, 0.2055], ["Si", 0.375, 0.625, 0.2055], ["Si", 0.625, 0.375, 0.2055], ["Si", 0.875, 0.125, 0.2055], ["Si", 0.625, 0.875, 0.2055], ["Si", 0.875, 0.625, 0.2055], ["Si", 0.0, 0.25, 0.1644], ["Si", 0.25, 0.0, 0.1644], ["Si", 0.0, 0.75, 0.1644], ["Si", 0.25, 0.5, 0.1644], ["Si", 0.5, 0.25, 0.1644], ["Si", 0.75, 0.0, 0.1644], ["Si", 0.5, 0.75, 0.1644], ["Si", 0.75, 0.5, 0.1644], ["Si", 0.125, 0.125, 0.1233], ["Si", 0.375, 0.375, 0.1233], ["Si", 0.125, 0.625, 0.1233], ["Si", 0.375, 0.875, 0.1233], ["Si", 0.625, 0.125, 0.1233], ["Si", 0.875, 0.375, 0.1233], ["Si", 0.625, 0.625, 0.1233], ["Si", 0.875, 0.875, 0.1233], ["Si", 0.007, 0.9928, 0.0861], ["Si", 0.2513, 0.2496, 0.0795], ["Si", 0.0046, 0.4958, 0.0806], ["Si", 0.2535, 0.7463, 0.0829], ["Si", 0.5035, 0.9943, 0.0794], ["Si", 0.7538, 0.2453, 0.0828], ["Si", 0.5072, 0.4912, 0.084], ["Si", 0.7508, 0.7466, 0.0821], ["Si", 0.1317, 0.3807, 0.0349], ["Si", 0.3736, 0.1145, 0.0381], ["Si", 0.1187, 0.864, 0.0444], ["Si", 0.3864, 0.6221, 0.0454], ["Si", 0.6266, 0.3636, 0.0423], ["Si", 0.8914, 0.1209, 0.047], ["Si", 0.6344, 0.8703, 0.0368], ["Si", 0.8651, 0.6083, 0.042], ["Si", 0.0301, 0.2153, 0.0014], ["Si", 0.2224, 0.9973, 0.0017], ["Si", 0.9677, 0.7627, 0.0052], ["Si", 0.2891, 0.4975, 0.9978], ["Si", 0.4755, 0.2683, 0.9994], ["Si", 0.7881, 0.9916, 0.0029], ["Si", 0.5424, 0.6966, 0.0029], ["Si", 0.747, 0.4854, 0.9899], ["O", 0.0076, 0.1892, 0.7817], ["Ge", 0.8666, 0.2972, 0.699], ["Si", 0.0018, 0.5193, 0.8498], ["O", 0.2503, 0.9029, 0.9642], ["Ge", 0.3212, 0.8226, 0.5408], ["Si", 0.5068, 0.2176, 0.9056], ["Si", 0.6344, 0.2145, 0.6093], ["O", 0.2768, 0.2838, 0.458], ["O", 0.7224, 0.3695, 0.7976], ["O", 0.9731, 0.0041, 0.643], ["O", 0.9552, 0.2447, 0.9598], ["O", 0.1235, 0.7909, 0.9003], ["Si", 0.869, 0.1967, 0.5717], ["O", 0.1618, 0.6777, 0.6449], ["O", 0.4062, 0.9575, 0.5434], ["O", 0.9207, 0.1055, 0.4519], ["Ge", 0.7583, 0.853, 0.5167], ["O", 0.278, 0.6525, 0.7127], ["Si", 0.8546, 0.85, 0.8698], ["O", 0.4527, 0.556, 0.8962], ["O", 0.5097, 0.2195, 0.9546], ["Si", 0.7384, 0.5125, 0.8115], ["Si", 0.3535, 0.5462, 0.5569], ["Si", 0.8606, 0.0921, 0.4954], ["O", 0.738, 0.23, 0.7269], ["O", 0.212, 0.117, 0.6036], ["Ge", 0.8003, 0.0026, 0.6289], ["Si", 0.2421, 0.7501, 0.6784], ["Si", 0.7282, 0.0876, 0.8786], ["O", 0.8802, 0.8778, 0.9889], ["O", 0.1675, 0.8718, 0.6945], ["O", 0.1943, 0.7163, 0.4425], ["O", 0.3358, 0.3141, 0.6377], ["O", 0.0113, 0.7101, 0.4945], ["O", 0.0633, 0.4037, 0.8281], ["O", 0.8629, 0.3615, 0.422], ["Si", 0.1606, 0.6938, 0.5964], ["O", 0.7459, 0.2729, 0.5824], ["O", 0.0413, 0.9073, 0.4507], ["O", 0.0264, 0.6895, 0.9666], ["O", 0.6985, 0.1193, 0.644], ["O", 0.3408, 0.0507, 0.8232], ["Si", 0.384, 0.3699, 0.784], ["Si", 0.2871, 0.1758, 0.6434], ["O", 0.8078, 0.9703, 0.8947], ["O", 0.3988, 0.6786, 0.5371], ["O", 0.9783, 0.0352, 0.7186], ["O", 0.3894, 0.0821, 0.66], ["O", 0.6226, 0.4597, 0.7245], ["Si", 0.9958, 0.0454, 0.7678], ["O", 0.4913, 0.7214, 0.9581], ["O", 0.7559, 0.8322, 0.8336], ["Si", 0.8957, 0.6557, 0.5731], ["Si", 0.5317, 0.9837, 0.5681], ["Ge", 0.3985, 0.3558, 0.4819], ["O", 0.8714, 0.9763, 0.7816], ["O", 0.9238, 0.542, 0.5415], ["O", 0.6393, 0.9248, 0.542], ["O", 0.376, 0.3775, 0.9906], ["O", 0.9185, 0.1955, 0.5263], ["Si", 0.8205, 0.7247, 0.6574], ["Ge", 0.0705, 0.1389, 0.6291], ["O", 0.7137, 0.1177, 0.4978], ["Si", 0.5115, 0.466, 0.8625], ["O", 0.6236, 0.5723, 0.995], ["Si", 0.409, 0.5796, 0.7176], ["O", 0.0146, 0.5165, 0.8992], ["O", 0.1253, 0.9794, 0.7772], ["O", 0.1414, 0.118, 0.4265], ["O", 0.8814, 0.9534, 0.5119], ["Ge", 0.6405, 0.3244, 0.7543], ["O", 0.5085, 0.2462, 0.4952], ["O", 0.5686, 0.3273, 0.6327], ["O", 0.6109, 0.6272, 0.4284], ["O", 0.8068, 0.5933, 0.4731], ["O", 0.3739, 0.8726, 0.4239], ["O", 0.3685, 0.8887, 0.757], ["O", 0.0174, 0.4891, 0.4629], ["O", 0.8385, 0.0506, 0.5811], ["O", 0.7169, 0.0723, 0.8297], ["O", 0.2463, 0.9974, 0.8943], ["O", 0.6198, 0.542, 0.8399], ["O", 0.795, 0.2074, 0.8997], ["O", 0.5577, 0.9259, 0.6978], ["O", 0.7357, 0.6572, 0.6907], ["O", 0.4382, 0.5068, 0.6748], ["Si", 0.2423, 0.8671, 0.9166], ["O", 0.7582, 0.0962, 0.9684], ["Ge", 0.5169, 0.8449, 0.7416], ["O", 0.794, 0.7401, 0.5516], ["O", 0.8596, 0.4583, 0.7135], ["O", 0.8444, 0.632, 0.6195], ["Si", 0.1025, 0.7807, 0.8512], ["O", 0.4104, 0.4203, 0.8295], ["O", 0.3797, 0.4853, 0.7538], ["O", 0.7199, 0.8099, 0.4673], ["O", 0.3505, 0.435, 0.5246], ["O", 0.7543, 0.599, 0.7711], ["O", 0.4363, 0.5007, 0.5954], ["O", 0.9857, 0.8721, 0.8469], ["Ge", 0.0167, 0.9126, 0.6885], ["O", 0.2145, 0.5726, 0.5739], ["Si", 0.2795, 0.1075, 0.8642], ["O", 0.8162, 0.5511, 0.9521], ["O", 0.5477, 0.1298, 0.5803], ["Si", 0.5985, 0.1554, 0.4698], ["O", 0.1315, 0.1106, 0.9883], ["O", 0.2928, 0.5781, 0.9555], ["O", 0.7414, 0.3432, 0.9687], ["O", 0.3485, 0.7715, 0.9044], ["Si", 0.1126, 0.7981, 0.4736], ["O", 0.2458, 0.8125, 0.5873], ["O", 0.3696, 0.1999, 0.888], ["O", 0.5321, 0.9143, 0.6116], ["Ge", 0.9358, 0.6243, 0.9283], ["O", 0.5241, 0.0353, 0.4545], ["O", 0.1582, 0.1831, 0.6717], ["O", 0.509, 0.6853, 0.7327], ["O", 0.8605, 0.7343, 0.8995], ["O", 0.7612, 0.8543, 0.64], ["O", 0.0704, 0.6442, 0.836], ["O", 0.939, 0.775, 0.6833], ["Si", 0.4457, 0.4163, 0.6358], ["Si", 0.8109, 0.2255, 0.9483], ["Si", 0.7446, 0.548, 0.7246], ["Si", 0.7397, 0.9473, 0.8025], ["O", 0.4562, 0.462, 0.4486], ["O", 0.3682, 0.8053, 0.661], ["O", 0.2068, 0.8547, 0.5063], ["O", 0.0238, 0.7262, 0.5817], ["O", 0.587, 0.0976, 0.8938], ["O", 0.4936, 0.2766, 0.7688], ["O", 0.8581, 0.5269, 0.8393], ["O", 0.6278, 0.9055, 0.7739], ["O", 0.9743, 0.239, 0.6041], ["O", 0.1532, 0.1781, 0.8527], ["O", 0.2545, 0.2953, 0.783], ["O", 0.5598, 0.345, 0.887], ["Ge", 0.2697, 0.9351, 0.7948], ["Si", 0.9415, 0.5781, 0.4933], ["Ge", 0.1205, 0.267, 0.8102], ["O", 0.6588, 0.223, 0.4319], ["Si", 0.3964, 0.6514, 0.928], ["Ge", 0.4575, 0.936, 0.6571], ["O", 0.227, 0.8174, 0.8275]]}, "structure_after_r2scan": {"lattice_angstrom": [[10.88, 0.0, 0.0], [0.0, 10.88, 0.0], [0.0, 0.0, 33.096]], "sites_fractional": [["Si", 0.0002, 0.0499, 0.4277], ["Si", 0.2287, 0.2279, 0.4147], ["Si", 0.9715, 0.4656, 0.4159], ["Si", 0.2733, 0.7757, 0.4062], ["Si", 0.4794, 0.9759, 0.4131], ["Si", 0.7615, 0.2713, 0.4007], ["Si", 0.5141, 0.5197, 0.4076], ["Si", 0.7338, 0.6823, 0.4408], ["Si", 0.1241, 0.3737, 0.3735], ["Si", 0.3794, 0.1288, 0.3728], ["Si", 0.1418, 0.8701, 0.3611], ["Si", 0.3756, 0.6286, 0.3672], ["Si", 0.6253, 0.3886, 0.3639], ["Si", 0.8813, 0.1155, 0.37], ["Si", 0.6259, 0.8746, 0.3717], ["Si", 0.8683, 0.6332, 0.3797], ["Si", 0.002, 0.2491, 0.3298], ["Si", 0.2574, 0.0118, 0.3277], ["Si", 0.9931, 0.7475, 0.3315], ["Si", 0.2469, 0.4984, 0.33], ["Si", 0.5002, 0.2514, 0.3288], ["Si", 0.7492, 0.9965, 0.3299], ["Si", 0.5045, 0.7543, 0.3286], ["Si", 0.7583, 0.5138, 0.3289], ["Si", 0.125, 0.125, 0.2876], ["Si", 0.375, 0.375, 0.2876], ["Si", 0.125, 0.625, 0.2876], ["Si", 0.375, 0.875, 0.2876], ["Si", 0.625, 0.125, 0.2876], ["Si", 0.875, 0.375, 0.2876], ["Si", 0.625, 0.625, 0.2876], ["Si", 0.875, 0.875, 0.2876], ["Si", 0.0, 0.0, 0.2465], ["Si", 0.25, 0.25, 0.2465], ["Si", 0.0, 0.5, 0.2465], ["Si", 0.25, 0.75, 0.2465], ["Si", 0.5, 0.0, 0.2465], ["Si", 0.75, 0.25, 0.2465], ["Si", 0.5, 0.5, 0.2465], ["Si", 0.75, 0.75, 0.2465], ["Si", 0.125, 0.375, 0.2055], ["Si", 0.375, 0.125, 0.2055], ["Si", 0.125, 0.875, 0.2055], ["Si", 0.375, 0.625, 0.2055], ["Si", 0.625, 0.375, 0.2055], ["Si", 0.875, 0.125, 0.2055], ["Si", 0.625, 0.875, 0.2055], ["Si", 0.875, 0.625, 0.2055], ["Si", 0.0, 0.25, 0.1644], ["Si", 0.25, 0.0, 0.1644], ["Si", 0.0, 0.75, 0.1644], ["Si", 0.25, 0.5, 0.1644], ["Si", 0.5, 0.25, 0.1644], ["Si", 0.75, 0.0, 0.1644], ["Si", 0.5, 0.75, 0.1644], ["Si", 0.75, 0.5, 0.1644], ["Si", 0.125, 0.125, 0.1233], ["Si", 0.375, 0.375, 0.1233], ["Si", 0.125, 0.625, 0.1233], ["Si", 0.375, 0.875, 0.1233], ["Si", 0.625, 0.125, 0.1233], ["Si", 0.875, 0.375, 0.1233], ["Si", 0.625, 0.625, 0.1233], ["Si", 0.875, 0.875, 0.1233], ["Si", 0.0055, 0.9941, 0.0858], ["Si", 0.25, 0.2507, 0.079], ["Si", 0.0033, 0.4971, 0.0802], ["Si", 0.2529, 0.7473, 0.0827], ["Si", 0.5016, 0.996, 0.079], ["Si", 0.7522, 0.2469, 0.0827], ["Si", 0.5064, 0.4926, 0.0837], ["Si", 0.7493, 0.7475, 0.0816], ["Si", 0.1296, 0.3822, 0.034], ["Si", 0.3713, 0.1168, 0.0369], ["Si", 0.1179, 0.8654, 0.0439], ["Si", 0.3856, 0.6235, 0.0448], ["Si", 0.6246, 0.3641, 0.0414], ["Si", 0.8888, 0.1231, 0.0467], ["Si", 0.6315, 0.8718, 0.0363], ["Si", 0.8644, 0.611, 0.0414], ["Si", 0.0255, 0.2172, 0.0006], ["Si", 0.2174, 0.0009, 0.0009], ["Si", 0.9655, 0.7673, 0.0047], ["Si", 0.2878, 0.5, 0.9974], ["Si", 0.4724, 0.2709, 0.9981], ["Si", 0.7853, 0.9937, 0.0029], ["Si", 0.5403, 0.6986, 0.0019], ["Si", 0.7464, 0.4873, 0.9892], ["O", 0.9986, 0.1973, 0.7775], ["Ge", 0.8595, 0.2816, 0.7039], ["Si", 0.9924, 0.5241, 0.8486], ["O", 0.2424, 0.9089, 0.9625], ["Ge", 0.2981, 0.8385, 0.5377], ["Si", 0.4959, 0.2205, 0.9043], ["Si", 0.6077, 0.2105, 0.6089], ["O", 0.2669, 0.2784, 0.4594], ["O", 0.7122, 0.3666, 0.8004], ["O", 0.0473, 0.9664, 0.6372], ["O", 0.9477, 0.2464, 0.9595], ["O", 0.1171, 0.7884, 0.8987], ["Si", 0.8546, 0.1679, 0.5855], ["O", 0.155, 0.692, 0.6428], ["O", 0.3858, 0.9707, 0.5368], ["O", 0.9264, 0.1211, 0.4631], ["Ge", 0.7364, 0.8511, 0.5186], ["O", 0.2831, 0.6545, 0.7077], ["Si", 0.8458, 0.8533, 0.8691], ["O", 0.4413, 0.5622, 0.8956], ["O", 0.5065, 0.2203, 0.9533], ["Si", 0.729, 0.5106, 0.8127], ["Si", 0.3322, 0.5639, 0.5548], ["Si", 0.8512, 0.0938, 0.5043], ["O", 0.7236, 0.2182, 0.7305], ["O", 0.2207, 0.1481, 0.6047], ["Ge", 0.7628, 0.9963, 0.6486], ["Si", 0.2248, 0.7604, 0.6803], ["Si", 0.7195, 0.0908, 0.8772], ["O", 0.8781, 0.8818, 0.9879], ["O", 0.1272, 0.8365, 0.7071], ["O", 0.1842, 0.7203, 0.4414], ["O", 0.3174, 0.3473, 0.6439], ["O", 0.9908, 0.7172, 0.4888], ["O", 0.0519, 0.4099, 0.8256], ["O", 0.864, 0.3618, 0.4209], ["Si", 0.1403, 0.7103, 0.5951], ["O", 0.7378, 0.2589, 0.5903], ["O", 0.0271, 0.9073, 0.4408], ["O", 0.0245, 0.6977, 0.9655], ["O", 0.6303, 0.1076, 0.6436], ["O", 0.3346, 0.0537, 0.8236], ["Si", 0.3742, 0.3781, 0.7827], ["Si", 0.2813, 0.204, 0.647], ["O", 0.7937, 0.9711, 0.8941], ["O", 0.3755, 0.694, 0.5329], ["O", 0.9797, 0.0362, 0.7152], ["O", 0.3907, 0.116, 0.6623], ["O", 0.6154, 0.4515, 0.7267], ["Si", 0.9924, 0.0509, 0.7638], ["O", 0.4843, 0.726, 0.9577], ["O", 0.7525, 0.8362, 0.8313], ["Si", 0.8772, 0.6549, 0.5734], ["Si", 0.5068, 0.9919, 0.5655], ["Ge", 0.3858, 0.3617, 0.482], ["O", 0.8694, 0.9813, 0.7792], ["O", 0.9174, 0.5457, 0.5406], ["O", 0.611, 0.9218, 0.5394], ["O", 0.378, 0.3837, 0.9881], ["O", 0.909, 0.1753, 0.5397], ["Si", 0.7904, 0.7203, 0.6552], ["Ge", 0.0816, 0.1211, 0.6321], ["O", 0.7068, 0.1282, 0.5005], ["Si", 0.4976, 0.472, 0.8615], ["O", 0.6253, 0.5787, 0.9917], ["Si", 0.4129, 0.5869, 0.7156], ["O", 0.0149, 0.5248, 0.8976], ["O", 0.1224, 0.9959, 0.7781], ["O", 0.1338, 0.1143, 0.4223], ["O", 0.8619, 0.9477, 0.5123], ["Ge", 0.631, 0.3183, 0.7571], ["O", 0.5029, 0.2585, 0.4932], ["O", 0.5427, 0.3379, 0.6234], ["O", 0.6037, 0.6232, 0.4271], ["O", 0.7967, 0.5835, 0.4717], ["O", 0.3747, 0.8727, 0.4248], ["O", 0.3634, 0.8944, 0.7572], ["O", 0.0132, 0.4928, 0.463], ["O", 0.812, 0.0293, 0.5952], ["O", 0.7153, 0.0762, 0.8283], ["O", 0.2264, 0.9998, 0.8919], ["O", 0.6082, 0.5454, 0.8394], ["O", 0.7865, 0.2087, 0.8995], ["O", 0.5418, 0.9346, 0.6962], ["O", 0.727, 0.6394, 0.6908], ["O", 0.4543, 0.5258, 0.6722], ["Si", 0.2317, 0.8711, 0.9151], ["O", 0.7519, 0.0973, 0.9683], ["Ge", 0.511, 0.8533, 0.7404], ["O", 0.7723, 0.7275, 0.5484], ["O", 0.8523, 0.4439, 0.7174], ["O", 0.8235, 0.6232, 0.6178], ["Si", 0.0922, 0.7849, 0.8496], ["O", 0.395, 0.4327, 0.8282], ["O", 0.3793, 0.4884, 0.7504], ["O", 0.7062, 0.8046, 0.4677], ["O", 0.3372, 0.4519, 0.5216], ["O", 0.7483, 0.5934, 0.7719], ["O", 0.4112, 0.5216, 0.594], ["O", 0.9781, 0.8803, 0.8474], ["Ge", 1.0, 0.9066, 0.6844], ["O", 0.192, 0.591, 0.5698], ["Si", 0.2673, 0.1117, 0.8632], ["O", 0.8242, 0.547, 0.952], ["O", 0.5302, 0.1382, 0.5729], ["Si", 0.5951, 0.163, 0.4713], ["O", 0.1263, 0.1131, 0.9868], ["O", 0.2851, 0.5839, 0.9557], ["O", 0.7336, 0.3466, 0.967], ["O", 0.342, 0.7787, 0.9037], ["Si", 0.0945, 0.8053, 0.4699], ["O", 0.2203, 0.83, 0.5829], ["O", 0.3565, 0.2, 0.8891], ["O", 0.484, 0.9239, 0.608], ["Ge", 0.9351, 0.6303, 0.9273], ["O", 0.5234, 0.0412, 0.455], ["O", 0.1563, 0.1888, 0.6747], ["O", 0.5077, 0.6933, 0.7329], ["O", 0.8527, 0.7373, 0.899], ["O", 0.7113, 0.8336, 0.6378], ["O", 0.0534, 0.6513, 0.8331], ["O", 0.9129, 0.7746, 0.6774], ["Si", 0.4339, 0.4352, 0.6339], ["Si", 0.8033, 0.227, 0.948], ["Si", 0.7392, 0.5375, 0.7258], ["Si", 0.7384, 0.9525, 0.8003], ["O", 0.4353, 0.4523, 0.4421], ["O", 0.3274, 0.8534, 0.6637], ["O", 0.1835, 0.87, 0.5019], ["O", 0.0006, 0.7336, 0.5811], ["O", 0.5767, 0.103, 0.8905], ["O", 0.4817, 0.2781, 0.7715], ["O", 0.8463, 0.5265, 0.8416], ["O", 0.6267, 0.9138, 0.7711], ["O", 0.9632, 0.214, 0.6155], ["O", 0.1451, 0.1859, 0.8497], ["O", 0.2431, 0.3072, 0.7803], ["O", 0.544, 0.3488, 0.8851], ["Ge", 0.2628, 0.9403, 0.7943], ["Si", 0.9317, 0.5801, 0.4932], ["Ge", 0.1098, 0.2735, 0.8072], ["O", 0.6596, 0.2227, 0.4323], ["Si", 0.3875, 0.658, 0.9277], ["Ge", 0.4406, 0.964, 0.6567], ["O", 0.2161, 0.8204, 0.8256]]}, "definitions": "The barrier for holes is the channel's valence edge less the insulator's, and that for electrons is the insulator's conduction edge less the channel's. By our own rule, the glass's valence edge passes over one filled level for every 20 anions, which in oxides usually puts it 0.2 to 0.7 eV under the highest, and with nitrogen can put it further. Its conduction edge passes over up to as many empty levels that are spread over fewer than ten atoms.", "run_times": ["r²SCAN and HSE06 on the channel's crystal in our DFT code (8 atoms): 26 s on 16 vCPUs (Intel Xeon).", "melt, quench and vibrations of the glass with PET-MAD, 6 runs (120 atoms): 1,180 to 2,224 s each on 4 vCPUs (AMD EPYC, Intel Xeon).", "r²SCAN relaxation of the glass in our DFT code, 6 runs (120 atoms): 95 to 246 s each on 16 vCPUs (AMD EPYC, Intel Xeon).", "levels of the glass in our DFT code, once with HSE06 and twice with dielectric-dependent PBE0, 6 runs (120 atoms): 286 to 622 s each on 16 vCPUs (AMD EPYC).", "melt and quench of the insulator on the channel with PET-MAD, 10 runs (233 atoms): 927 to 1,444 s each on 16 vCPUs (AMD EPYC).", "r²SCAN relaxation of the stack in our DFT code, 10 runs (233 atoms): 106 to 284 s each on 16 vCPUs (AMD EPYC, Intel Xeon)."]}